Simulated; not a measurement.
{"material": "amorphous SiO₂/largely crystalline HfO₂ with an oxide layer of 50% Po and 50% Ta", "family": "dipole layers between amorphous silica and largely crystalline hafnia", "design": {"dopant": "Po", "codopant": "Ta", "share": 50}, "added_cations_1e14_per_cm2": {"Po": 3.63, "Ta": 3.63}, "method": "Learned potentials made this structure. NEP89 quenched the two films, and PET-MAD relaxed them, and then, with every mass set to 25 u, melted the middle of the stack at 5000 K, held it at 3200 K for 4.5 ps, cooled it to 1400 K in 9 ps and then to 100 K, and relaxed it. r²SCAN at 500 eV (PAW, Γ point, dipole correction) then relaxed it for up to 12 steps, towards 0.12 eV/Å. Atoms tagged 0 stayed where the potentials put them, and those tagged 2 moved as one body. The undoped stacks' and crystalline oxides' values were calculated beforehand in the DFT code, with the same PAW files. A threshold shift is the vacuum step of a blank, which is the same stack with a layer of HfO₂, less this stack's.", "check_against_measurements": "This method missed its check: for six elements, differences between mean shifts were 0.32 V off, where 0.25 was allowed and predicting no change gives 0.44. That supports a large change's direction, and not its size. The other quantities are unchecked. No measured shift was compared for Po.", "limits": "There is no silicon channel, gate metal or fixed charge, and the layer was put at the interface by hand. The potentials have no explicit long-range electrostatics. PET-MAD's energies favour large dipoles more than r²SCAN's do, so it probably exaggerates differences between layers. The slab's free faces can set its gap. The melt's height is fixed by an assumed volume for each oxide, which the added thickness mostly repeats.", "note": "This is one small glass. Its step scatters from glass to glass by 0.6 to 1.2 V, depending on the layer, so only the mean of many is a prediction. A state's shares are as the DFT code divides it among the atoms, and another division would give other shares.", "zero_of_the_shifts": "The blank only adds HfO₂ to HfO₂, which should shift nothing, yet its vacuum step lies 0.26 ± 0.05 V from that of the stack with no layer, for an unknown cause. So the zero of these shifts is unsure by about that much, and those from the blank were mostly more negative than the measured ones.", "threshold_shift_of_all_cells_V": {"mean": -0.796, "standard_error": 0.076, "cells": 125, "mean_from_the_stack_with_no_layer": -0.512}, "r2SCAN": {"vacuum_step_hafnia_less_silica_eV": 1.289, "slab_gap_eV": 1.241, "highest_filled_state_shares": {"Si": 0.0, "O": 0.94, "Hf": 0.06, "Ta": 0.0, "Po": 0.0}, "lowest_empty_state_shares": {"Si": 0.05, "O": 0.49, "Hf": 0.0, "Ta": 0.0, "Po": 0.46}, "threshold_shift_V": -3.264, "largest_force_left_eV_per_angstrom": 0.074, "dopants": {"Po": {"effective_coordination_number": 3.3, "oxygen_bond_angstrom": 2.046, "share_of_its_oxygens_on_Si": 0.64, "share_of_its_oxygens_on_Hf": 0.29}, "Ta": {"effective_coordination_number": 4.9, "oxygen_bond_angstrom": 1.926, "share_of_its_oxygens_on_Si": 0.37, "share_of_its_oxygens_on_Hf": 0.53}}, "Si_O_Si_bridges": 39, "oxygens_on_one_Si": 18, "O_O_bonds": 0}, "structure_from_the_learned_potentials": {"cell_angstrom": [10.5, 10.5, 30.0], "elements": "Si Si O O O Si O Si Si O O Si O O Si O O O O O O Si O O Si Si Si Si O O O Si O O O O Si O Si O O O O O Si O O O Si O O Si O Si O O Si O O O Si O Si O O O O O Si O Si O O O O Hf O Hf O Hf O O Hf O Hf Hf O O Hf O O O Hf O Hf O Hf O O O Hf O Hf O Hf Hf O Hf O O O O O O O O O O O O Hf O O O O Hf Hf O O Hf O O O Hf Hf Hf O Hf O O Hf O O O O O O O Ta O Ta O O Po O Po O O O O O O O Ta O Ta Po O Po O", "tags": "01101100010001111011011010111101100111011111110010010011101000001100010021211111222212222112121221111122111221211121212122121212122221222111221111111111111111111111111111", "positions_angstrom": [[5.265, 9.789, 6.357], [7.389, 5.898, 9.367], [7.245, 6.141, 14.076], [4.364, 3.748, 6.762], [8.441, 5.367, 10.496], [10.152, 3.611, 12.997], [2.082, 4.79, 7.413], [4.171, 7.804, 8.371], [0.012, 1.104, 7.084], [4.327, 10.139, 11.952], [4.382, 6.175, 8.09], [0.307, 8.926, 6.093], [2.952, 1.602, 7.567], [8.636, 8.912, 16.987], [10.194, 7.597, 11.154], [7.784, 10.456, 12.327], [2.844, 6.469, 15.987], [5.263, 8.869, 7.735], [8.966, 2.451, 13.036], [9.324, 8.283, 9.935], [6.665, 4.502, 8.883], [5.957, 6.787, 13.408], [1.75, 2.917, 9.311], [0.81, 10.486, 6.196], [2.706, 3.137, 13.461], [8.231, 9.89, 6.33], [1.035, 9.622, 12.841], [4.486, 6.472, 16.078], [2.916, 3.437, 15.068], [3.462, 2.056, 12.484], [0.596, 0.721, 8.582], [5.893, 3.714, 15.456], [0.261, 7.438, 14.89], [3.448, 6.298, 5.721], [4.139, 8.991, 5.431], [0.841, 8.61, 11.606], [3.159, 0.718, 11.638], [7.531, 2.224, 10.146], [2.056, 1.378, 8.9], [8.255, 8.498, 14.305], [0.434, 6.268, 10.601], [3.539, 0.932, 14.863], [6.451, 7.076, 9.928], [5.632, 3.581, 13.826], [10.003, 4.984, 10.336], [5.452, 3.496, 11.129], [1.498, 8.148, 5.302], [10.365, 4.466, 8.889], [8.512, 9.994, 13.809], [6.758, 9.815, 5.671], [2.825, 8.132, 7.512], [6.233, 3.187, 9.757], [8.307, 6.558, 8.182], [2.994, 7.885, 5.904], [4.03, 8.173, 9.946], [3.001, 0.731, 10.019], [4.98, 4.25, 12.491], [8.932, 0.849, 6.721], [1.652, 0.424, 12.144], [9.318, 9.075, 5.403], [3.603, 5.219, 6.982], [0.397, 2.699, 6.974], [4.455, 2.186, 7.369], [5.073, 0.924, 6.532], [5.456, 5.774, 12.279], [10.27, 3.772, 11.37], [5.297, 2.321, 8.768], [10.45, 8.149, 7.511], [1.056, 3.74, 8.082], [9.314, 7.186, 12.418], [9.045, 8.014, 8.34], [8.076, 9.159, 7.762], [2.104, 5.614, 24.639], [2.021, 9.585, 21.091], [9.1, 5.614, 24.635], [9.206, 7.312, 18.214], [6.072, 8.229, 12.64], [3.921, 5.418, 20.547], [4.042, 1.352, 18.884], [7.381, 0.252, 20.544], [9.093, 2.804, 24.695], [2.099, 0.363, 24.645], [0.351, 1.655, 24.273], [0.355, 0.402, 22.689], [0.232, 1.293, 17.487], [9.106, 9.493, 23.175], [9.105, 0.365, 24.646], [0.35, 3.128, 22.886], [3.852, 6.903, 24.271], [4.026, 4.109, 19.132], [10.17, 3.2, 16.546], [5.602, 8.053, 24.698], [7.355, 3.43, 20.454], [5.597, 0.363, 24.631], [1.645, 8.423, 19.491], [7.36, 0.396, 22.689], [2.103, 4.241, 23.168], [9.148, 4.449, 21.059], [2.198, 6.633, 20.097], [0.548, 10.25, 16.083], [4.093, 1.159, 16.86], [5.586, 9.671, 20.98], [9.097, 4.239, 23.169], [7.338, 5.65, 22.689], [0.297, 5.483, 20.429], [3.768, 0.179, 20.503], [0.488, 10.305, 18.938], [5.595, 4.243, 23.172], [2.104, 2.806, 24.696], [10.285, 7.432, 19.955], [2.102, 8.056, 24.697], [10.085, 10.17, 13.357], [0.868, 7.9, 17.585], [8.65, 1.21, 17.513], [7.356, 8.374, 22.886], [8.765, 1.81, 20.582], [5.597, 5.611, 24.65], [7.449, 7.393, 18.948], [3.84, 0.394, 22.684], [1.963, 4.29, 20.923], [5.603, 9.485, 23.168], [5.594, 2.804, 24.696], [9.175, 9.858, 21.053], [3.853, 8.37, 22.878], [4.987, 6.989, 20.264], [3.847, 1.654, 24.265], [2.51, 2.86, 19.163], [3.849, 3.118, 22.87], [5.702, 4.406, 21.131], [7.351, 6.903, 24.273], [0.355, 8.374, 22.876], [0.356, 5.651, 22.684], [7.344, 3.124, 22.876], [0.143, 0.898, 20.625], [0.355, 6.907, 24.267], [2.104, 9.492, 23.17], [3.856, 5.647, 22.687], [5.601, 8.217, 18.972], [3.199, 9.199, 16.242], [3.572, 9.167, 19.097], [7.348, 1.657, 24.267], [9.107, 8.053, 24.698], [7.959, 0.418, 14.974], [6.2, 1.827, 20.486], [2.195, 1.837, 17.266], [5.393, 2.482, 16.35], [3.369, 4.437, 12.72], [1.899, 4.502, 17.876], [7.572, 10.379, 16.863], [2.074, 9.059, 13.94], [9.071, 6.728, 14.303], [5.598, 10.22, 16.259], [7.61, 3.82, 18.509], [8.945, 1.34, 11.322], [1.087, 3.004, 13.39], [1.551, 4.757, 16.005], [4.882, 7.137, 14.592], [5.076, 7.339, 17.26], [7.484, 3.848, 15.738], [9.811, 5.334, 18.528], [5.108, 5.006, 16.022], [6.753, 10.061, 18.639], [8.892, 6.106, 16.314], [1.374, 8.642, 15.927], [2.22, 1.556, 20.722], [8.734, 4.285, 17.115], [5.771, 8.92, 10.76], [9.797, 4.916, 13.826], [4.324, 9.642, 14.537], [0.401, 2.415, 19.16]]}, "structure_after_r2SCAN": {"cell_angstrom": [10.5, 10.5, 30.0], "elements": "Si Si O O O Si O Si Si O O Si O O Si O O O O O O Si O O Si Si Si Si O O O Si O O O O Si O Si O O O O O Si O O O Si O O Si O Si O O Si O O O Si O Si O O O O O Si O Si O O O O Hf O Hf O Hf O O Hf O Hf Hf O O Hf O O O Hf O Hf O Hf O O O Hf O Hf O Hf Hf O Hf O O O O O O O O O O O O Hf O O O O Hf Hf O O Hf O O O Hf Hf Hf O Hf O O Hf O O O O O O O Ta O Ta O O Po O Po O O O O O O O Ta O Ta Po O Po O", "tags": "01101100010001111011011010111101100111011111110010010011101000001100010021211111222212222112121221111122111221211121212122121212122221222111221111111111111111111111111111", "positions_angstrom": [[5.265, 9.789, 6.357], [7.382, 5.903, 9.373], [7.197, 6.138, 13.979], [4.364, 3.748, 6.762], [8.431, 5.342, 10.486], [10.136, 3.615, 13.018], [2.082, 4.79, 7.413], [4.171, 7.804, 8.371], [0.012, 1.104, 7.084], [4.297, 10.131, 11.918], [4.382, 6.175, 8.09], [0.307, 8.926, 6.093], [2.952, 1.602, 7.567], [8.656, 8.909, 16.95], [10.162, 7.587, 11.165], [7.709, 10.483, 12.32], [2.804, 6.505, 15.953], [5.263, 8.869, 7.735], [8.905, 2.498, 13.033], [9.311, 8.293, 9.926], [6.665, 4.502, 8.883], [5.885, 6.825, 13.406], [1.758, 2.919, 9.3], [0.81, 10.486, 6.196], [2.638, 3.092, 13.518], [8.231, 9.89, 6.33], [0.99, 9.63, 12.819], [4.441, 6.549, 16.075], [2.824, 3.496, 15.093], [3.404, 2.009, 12.521], [0.596, 0.721, 8.582], [5.868, 3.791, 15.426], [0.204, 7.506, 14.825], [3.448, 6.298, 5.721], [4.139, 8.991, 5.431], [0.818, 8.59, 11.604], [3.114, 0.702, 11.635], [7.46, 2.237, 10.253], [2.056, 1.378, 8.9], [8.19, 8.483, 14.272], [0.411, 6.275, 10.574], [3.497, 0.994, 14.887], [6.45, 7.09, 9.924], [5.56, 3.625, 13.797], [9.998, 4.977, 10.345], [5.36, 3.583, 11.102], [1.498, 8.148, 5.302], [10.365, 4.466, 8.889], [8.451, 9.98, 13.803], [6.758, 9.815, 5.671], [2.825, 8.132, 7.512], [6.2, 3.213, 9.784], [8.307, 6.558, 8.182], [2.994, 7.885, 5.904], [4.024, 8.172, 9.937], [3.013, 0.744, 10.005], [4.861, 4.294, 12.488], [8.932, 0.849, 6.721], [1.575, 0.414, 12.042], [9.318, 9.075, 5.403], [3.603, 5.219, 6.982], [0.397, 2.699, 6.974], [4.455, 2.186, 7.369], [5.073, 0.924, 6.532], [5.248, 5.848, 12.311], [10.277, 3.78, 11.386], [5.297, 2.321, 8.768], [10.45, 8.149, 7.511], [1.056, 3.74, 8.082], [9.261, 7.171, 12.396], [9.045, 8.014, 8.34], [8.076, 9.159, 7.762], [2.108, 5.493, 24.627], [2.021, 9.503, 21.067], [9.104, 5.493, 24.624], [9.206, 7.309, 18.22], [6.042, 8.242, 12.594], [3.944, 5.336, 20.551], [4.027, 1.317, 18.891], [7.394, 0.172, 20.569], [9.097, 2.684, 24.683], [2.103, 0.242, 24.633], [0.355, 1.534, 24.261], [0.359, 0.281, 22.678], [0.242, 1.274, 17.508], [9.11, 9.372, 23.164], [9.109, 0.244, 24.635], [0.354, 3.007, 22.875], [3.856, 6.783, 24.259], [4.006, 4.049, 19.103], [10.17, 3.226, 16.524], [5.605, 7.933, 24.686], [7.341, 3.34, 20.466], [5.601, 0.242, 24.62], [1.682, 8.346, 19.482], [7.364, 0.276, 22.677], [2.107, 4.12, 23.156], [9.158, 4.368, 21.021], [2.214, 6.572, 20.109], [0.534, 10.246, 16.048], [4.071, 1.256, 16.901], [5.588, 9.556, 20.923], [9.101, 4.118, 23.158], [7.342, 5.529, 22.677], [0.291, 5.423, 20.468], [3.763, 0.127, 20.514], [0.502, 10.269, 18.901], [5.599, 4.123, 23.16], [2.108, 2.685, 24.684], [10.303, 7.364, 19.923], [2.106, 7.935, 24.685], [10.01, 10.191, 13.278], [0.877, 7.869, 17.537], [8.664, 1.225, 17.449], [7.36, 8.253, 22.874], [8.766, 1.724, 20.584], [5.601, 5.491, 24.638], [7.451, 7.395, 18.915], [3.844, 0.274, 22.672], [1.957, 4.208, 20.896], [5.606, 9.364, 23.156], [5.598, 2.683, 24.684], [9.192, 9.763, 21.012], [3.857, 8.249, 22.867], [5.02, 6.886, 20.238], [3.851, 1.534, 24.253], [2.476, 2.839, 19.22], [3.853, 2.997, 22.859], [5.69, 4.301, 21.106], [7.355, 6.782, 24.261], [0.359, 8.253, 22.864], [0.36, 5.53, 22.672], [7.348, 3.003, 22.865], [0.13, 0.81, 20.642], [0.359, 6.787, 24.255], [2.107, 9.371, 23.158], [3.86, 5.526, 22.676], [5.586, 8.198, 19.029], [3.191, 9.229, 16.213], [3.58, 9.122, 19.083], [7.351, 1.536, 24.255], [9.111, 7.933, 24.687], [7.888, 0.415, 14.944], [6.191, 1.728, 20.493], [2.173, 1.884, 17.259], [5.344, 2.574, 16.323], [3.245, 4.379, 12.698], [1.847, 4.538, 17.935], [7.581, 10.368, 16.88], [2.045, 9.12, 13.909], [9.021, 6.713, 14.333], [5.572, 10.305, 16.266], [7.586, 3.708, 18.489], [8.883, 1.356, 11.4], [1.022, 2.908, 13.41], [1.496, 4.789, 16.085], [4.886, 7.27, 14.617], [5.042, 7.391, 17.263], [7.456, 3.91, 15.69], [9.733, 5.318, 18.466], [5.081, 5.095, 15.944], [6.779, 10.045, 18.613], [8.878, 6.108, 16.254], [1.364, 8.646, 15.895], [2.21, 1.48, 20.727], [8.698, 4.247, 17.132], [5.726, 8.926, 10.765], [9.824, 4.936, 13.832], [4.343, 9.747, 14.613], [0.367, 2.37, 19.172]]}, "run_times": ["melt and quench of 2 cells with the learned potential PET-MAD, 64 runs (170 atoms): 2,126 to 9,686 s each on 4 vCPUs (AMD EPYC, Intel Xeon).", "r²SCAN relaxation, 126 runs (170 atoms): 477 to 2,727 s each on 16 vCPUs (AMD EPYC, Intel Xeon).", "HSE06 single point, 4 runs (170 atoms): 732 to 1,342 s each on 16 vCPUs (AMD EPYC, Intel Xeon)."]}